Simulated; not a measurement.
{"formula": "CsRb2WCl8", "space_group": "P-1", "property": "refractive index and optical absorption", "method": {"name": "r²SCAN+U+rVV10 by independent particles, moved to HSE06's gap, without excitons, local fields, phonons or spin–orbit coupling", "program": "dft", "known_error": "We have no test on magnets, and in our tests on 54 other crystals with direct gaps over 1.2 eV, it missed the refractive index measured below the gap by 3% on average."}, "notes": ["In a magnet one shift for all transitions is crude, and those within an ion's own shell, which colour many such crystals, are missing. If p, d or f levels of W form a band edge, spin–orbit coupling mixes them, which can brighten a weak or forbidden transition, though not one that parity forbids, and can shrink the spread between polarisations.", "Spin–orbit coupling, which is left out, may change the gap and this spectrum.", "The onsets share the error of HSE06's gap. In our one test on a magnet of a 4d or 5d metal HSE06's gap was about 2 eV wider than the measured one, and in 44 magnetic insulators of 3d metals it missed by 0.7 eV on average.", "The remaining notes are on the crystal's structure and ground state.", "The magnetic orders were compared without spin–orbit coupling, which is strong on W, and can change which is lowest.", "r²SCAN+U+rVV10 can choose the wrong magnetic order, or give one to a crystal that really has none.", "A U can give moments to a compound with one d electron that really has none, as it does the metal SrVO₃, and VO₂, whose ions really pair.", "With a U, an order of the d orbitals can distort a crystal far more than it really does."], "caution": "Some of these results are doubtful; see the notes after them.", "structure": {"cell": {"a": 5.665, "b": 6.857, "c": 9.808, "alpha": 84.46, "beta": 84.9, "gamma": 78.27}, "sites": [["Cs", "1a", 0, 0, 0], ["Rb", "2i", 0.2274, 0.4672, 0.2189], ["W", "1b", 0, 0, 0.5], ["Cl", "2i", 0.1739, 0.2588, 0.5537], ["Cl", "2i", 0.2491, 0.778, 0.6491], ["Cl", "2i", 0.2896, 0.9386, 0.3132], ["Cl", "2i", 0.3069, 0.3567, 0.9101]], "relaxed_in": "r²SCAN+U+rVV10 (U = 3 eV on W)", "starting_structure": "a calculated one from the Alexandria database"}, "values": {"refractive_index_at_long_wavelengths": 1.9, "electronic_permittivity": 3.6, "refractive_index_at_589_nm": 1.99, "refractive_index_at_589_nm_by_polarisation": {"at 49° from c": 1.92, "at 52° from c": 2.0, "at 41° from a": 2.04}, "birefringence_at_long_wavelengths": 0.062, "birefringence_at_589_nm": 0.116, "abbe_number": null, "onset_of_direct_absorption_at_1_per_μm_eV": 1.49, "onset_above_band_gap_eV": 0.15, "onset_of_direct_absorption_at_10_per_μm_eV": 2.92, "direct_absorption_at_589_nm_per_μm": 3.0, "efficiency_of_an_ideal_solar_cell_0.5_μm_thick_by_direct_absorption_percent": 26.5}, "ground_state": {"method": "r²SCAN+U+rVV10", "program": "dft", "energy_above_hull_meV_per_atom": 86, "magnetic_order": "antiferromagnetic"}, "notes_on_the_results": {"notes": ["Every transition is moved up by 0.34 eV, which makes the least direct gap 1.36 eV, as in HSE06. That is also its band gap, to within 0.02 eV.", "The transition across r²SCAN+U+rVV10's least direct gap is forbidden or nearly so: its Kane energy 2|p|²/m is under 0.01 eV. The first transition at that point whose mean Kane energy is 1 eV or more lies 2.49 eV higher.", "Some polarisation reaches 1 per μm at 1.47 eV, and at 1.57 eV all of them do, a spread of 0.11 eV. The first polarisation lies at 40° from b and the last at 42° from b, 80° apart.", "Up to 8 eV, the mean ε₂, smoothed by 0.1 eV, has 5 peaks, of which the lowest in energy and the most prominent are 0.56 at 1.7 eV, 2.1 at 3.9 eV, 1.6 at 5.1 eV and 2.4 at 6.9 eV.", "Light of 589 nm lies above the direct gap, so the index there is the real part of a complex one, which we haven't tested and which can change fast with the wavelength. The mean index rises by 0.0584 from 656 to 486 nm, for an Abbe number of 16.8, which doesn't count, since the crystal absorbs at or near those wavelengths.", "Sunlight (AM1.5G) offers 34.9 mA/cm² above the band gap of 1.34 eV, of which a film 500 nm thick on a mirror, with no reflection at its front, absorbs 27.6. With only the radiative loss of a perfect absorber with that gap, a film's efficiency would be 26.5%.", "The remaining notes are on the crystal's structure and ground state.", "The crystal's relaxation began in space group P2/m with 12 atoms in the primitive cell, and didn't keep that symmetry.", "The gap in r²SCAN+U+rVV10 may be too narrow, but a U on Mo or W can also open a gap in a crystal that is really a metal."]}, "run_times": {"this_property": ["HSE06 single point with band energies, 2 runs (24 atoms, 12 k-points, bands at 9 k-points, spin-polarised): 1.7 to 2.0 min each on 32 vCPUs (Intel Xeon).", "PBEsol+U single point, 2 runs (24 atoms, 4 k-points, spin-polarised): 19 to 24 s each on 4 vCPUs (Intel Xeon).", "PBEsol+U search for the lowest filling of the orbitals (24 atoms, 4 k-points, spin-polarised, light settings): 1.9 min on 4 vCPUs (Intel Xeon).", "r²SCAN+U+rVV10 single point with independent-particle optics (24 atoms, 60 k-points, 30-point k-mesh for the optics, 236 bands, k·p interpolation between the k-points, spin-polarised): 3.0 min on 16 vCPUs (Intel Xeon).", "r²SCAN+U+rVV10 single point with independent-particle optics (24 atoms, 60 k-points, 1 k-point for the optics, 49 empty bands, spin-polarised): 3.8 min on 16 vCPUs (Intel Xeon).", "Together these used 4.0 vCPU-hours."]}}